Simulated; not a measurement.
{"formula": "ZrAuZn4", "space_group": "P6/mmm", "property": "Mössbauer parameters", "of": {"nucleus": "197Au"}, "method": {"name": "r²SCAN", "program": "dft", "known_error": "Those of linear gold(I) were 11 to 38% too small, and those of square-planar gold(III) up to 1.9 mm/s off, most of all where the measured one is near zero."}, "notes": ["Spin–orbit coupling is left out, which can move the gradients at and beside Au. In our tests it moved some heavy elements' by next to nothing, and Bi's in Bi₂Se₃ by over half."], "structure": {"cell": {"a": 4.291, "c": 6.012}, "sites": [["Zr", "1a", 0, 0, 0], ["Au", "1b", 0, 0, 0.5], ["Zn", "4h", "1/3", "2/3", 0.2559]], "relaxed_in": "r²SCAN", "starting_structure": "a calculated one from the Alexandria database"}, "values": {"sites": {"Au": {"isomer_shift_mm_per_s": null, "quadrupole_splitting_mm_per_s": -2.25, "Vzz_1e21_V_per_m2": -21.2, "asymmetry": 0, "Vzz_axis": "along c (towards a neighbouring Zr)"}}}, "ground_state": {"method": "r²SCAN", "program": "dft", "energy_above_hull_meV_per_atom": 13, "magnetic_order": "none"}, "notes_on_the_results": {"notes": ["The parameters are for atoms at rest. Velocities are for the γ ray of 77.3 keV. The splitting has the sign of eQVzz, for the ground level's tabulated quadrupole moment Q of +547 mb (Stone, IAEA, INDC(NDS)-0833, 2021).", "At Au the isomer shift comes out as +2.07 mm/s.", "By Löwdin's projections in the DFT code, Au's d orbitals hold 9.72 electrons, and dxy + dx²−y² − (dxz + dyz)/2 − dz² is +0.05, with z along the axis of Vzz. These counts move charge from anions to cations, so they compare only between sites with like neighbours, and to about 0.03 electron. A positive imbalance makes Vzz more positive, but uneven p orbitals, which aren't counted, often outweigh it.", "The isomer shift is against a source in Pt, from the density at the nucleus by a straight line that is fitted to the measured shifts of 12 sites. It misses those by nearly a fifth of their range, so the shift isn't given as a value."]}, "run_times": {"this_property": ["r²SCAN single point with electric field gradients (6 atoms, 5,054 k-points): 48 s on 4 vCPUs (Intel Xeon).", "r²SCAN single point with electric field gradients on a coarser k-mesh as a check (6 atoms, 2,475 k-points): 22 s on 4 vCPUs (Intel Xeon).", "r²SCAN single point (6 atoms, 1,152 k-points): 14 s on 4 vCPUs (AMD EPYC).", "Together these used 5.6 vCPU-minutes."]}}